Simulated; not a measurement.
{"formula": "Rb2Sc2UTe6", "space_group": "C2/m", "property": "electric field gradients and quadrupole couplings", "method": {"name": "r²SCAN+rVV10", "program": "dft", "known_error": "In our tests on 74 crystals, none a known magnet or with a U, 83 quadrupole couplings lay typically 10% from the measured ones, but small ones can be far off, and in four salts with nearly degenerate d orbitals Fe's Mössbauer splittings were mostly 1.6 to 3 times too large."}, "notes": ["The gradients are for atoms at rest. Vzz is the tensor's principal value of largest size. A coupling is the size of eQVzz/h, for the isotope's tabulated quadrupole moment Q (Stone, IAEA, INDC(NDS)-0833, 2021). A site's number counts its element's sites in the structure's order.", "Spin–orbit coupling is left out, which can move the gradients at and beside U and Te. In our tests it moved some heavy elements' by next to nothing, and Bi's in Bi₂Se₃ by over half.", "The gradients are those of the magnetic state, whose order, uneven filling of the orbitals or slight distortion can give a site a gradient or an asymmetry that the structure's symmetry forbids. Where it makes a site's atoms differ, the largest is given. An NQR line leaves out the hyperfine field of that order, which would split it.", "The remaining notes are on the crystal's structure and ground state.", "A partly filled 5f shell has several states in r²SCAN, and a calculation can end in one that is up to 0.1 eV per atom above the lowest, with another gap and another ranking of the magnetic orders.", "The ground state's moments on uranium are the spins alone, without the orbital moments that spin–orbit coupling brings. The real moments on uranium, and their order, may be quite different, or they may vanish.", "Spin–orbit coupling, which is left out, splits the 5f bands of uranium, and may change the band gap markedly.", "With moments on an open 5f shell, the gap in r²SCAN+rVV10 was typically one to two thirds of HSE06's in our tests, both without spin–orbit coupling, which may narrow them.", "r²SCAN+rVV10 can choose the wrong magnetic order, or give one to a crystal that really has none."], "caution": "Some of these results are doubtful; see the notes after them.", "structure": {"cell": {"a": 7.44, "b": 12.834, "c": 8.924, "beta": 105.44}, "sites": [["Rb", "4g", 0, 0.1631, 0], ["Sc", "4h", 0, 0.3328, 0.5], ["U", "2c", 0, 0, 0.5], ["Te", "4i", 0.2853, 0, 0.3057], ["Te", "8j", 0.2373, 0.1707, 0.6947]], "relaxed_in": "r²SCAN+rVV10", "starting_structure": "a calculated one from the Alexandria database"}, "values": {"sites": {"Rb": {"Vzz_1e21_V_per_m2": -3.71, "asymmetry": 0.15, "isotope": "87Rb", "quadrupole_coupling_size_MHz": 12.0, "highest_NQR_line_MHz": 6.0}, "Sc": {"Vzz_1e21_V_per_m2": -0.34, "asymmetry": 0.11, "Vzz_axis": "along c", "isotope": "45Sc", "quadrupole_coupling_size_MHz": 1.81, "highest_NQR_line_MHz": 0.387}, "U": {"Vzz_1e21_V_per_m2": null}, "Te1": {"Vzz_1e21_V_per_m2": 4.76, "asymmetry": 0.99}, "Te2": {"Vzz_1e21_V_per_m2": -5.57, "asymmetry": 0.62}}}, "ground_state": {"method": "r²SCAN+rVV10", "program": "dft", "energy_above_hull_meV_per_atom": 18, "magnetic_order": "antiferromagnetic"}, "notes_on_the_results": {"notes": ["In 10²¹ V/m², Vzz comes out as +4.4 (asymmetry 0.21) at U. That isn't given as a value, since the f shell may be partly filled, and this calculation can't be relied on for which of its orbitals are filled.", "Where the asymmetry is near 1, Vzz's sign and axis say little."]}, "run_times": {"this_property": ["r²SCAN+rVV10 single point with electric field gradients (22 atoms, 64 k-points, spin-polarised): 7.7 min on 16 vCPUs (Intel Xeon)."]}}